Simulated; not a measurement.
{"formula": "TiNbO4", "space_group": "I4_1md", "property": "refractive index and optical absorption", "method": {"name": "r²SCAN+U by independent particles, moved to HSE06's gap, without excitons, local fields, phonons or spin–orbit coupling", "program": "dft", "known_error": "We have no test on magnets, and in our tests on 54 other crystals with direct gaps over 1.2 eV, it missed the refractive index measured below the gap by 3% on average."}, "notes": ["In a magnet one shift for all transitions is crude, and those within an ion's own shell, which colour many such crystals, are missing.", "HSE06 can hold up moments and open a false gap in a compound that is really a metal, as many with one d electron or a mixed valence are.", "The onsets share the error of HSE06's gap. In our tests on seven magnetic oxides of Ti or V, HSE06's gap was 0.9 to 2.2 eV wider than the measured one.", "The remaining notes are on the crystal's structure and ground state.", "r²SCAN+U can choose the wrong magnetic order, or give one to a crystal that really has none.", "A U can give moments to a compound with one d electron that really has none, as it does the metal SrVO₃, and VO₂, whose ions really pair."], "caution": "Some of these results are doubtful; see the notes after them.", "values": {"refractive_index_at_long_wavelengths": 2.45, "electronic_permittivity": 5.99, "refractive_index_at_589_nm": 3.05, "refractive_index_at_589_nm_by_polarisation": {"across c": 2.61, "along c": 3.78}, "birefringence_at_long_wavelengths": 0.293, "birefringence_at_589_nm": 1.281, "abbe_number": null, "onset_of_direct_absorption_at_1_per_μm_eV": 1.73, "onset_above_band_gap_eV": 0.24, "onset_of_direct_absorption_at_10_per_μm_eV": 2.22, "direct_absorption_at_589_nm_per_μm": 1.6, "efficiency_of_an_ideal_solar_cell_0.5_μm_thick_by_direct_absorption_percent": 22.6}, "structure": {"cell": {"a": 6.679, "c": 6.141}, "sites": [["Ti", "4a", 0, 0, 0], ["Nb", "4a", 0, 0, 0.4875], ["O", "8b", 0, 0.1983, 0.7401], ["O", "8b", 0, 0.203, 0.2629]], "relaxed_in": "r²SCAN+U (U = 1.4 eV on Ti)", "starting_structure": "a guess, made by putting other elements into another crystal's structure, and relaxing or resizing it with learned potentials"}, "ground_state": {"method": "r²SCAN+U", "program": "dft", "energy_above_hull_meV_per_atom": 0, "magnetic_order": "antiferromagnetic"}, "notes_on_the_results": {"notes": ["Every transition is moved up by 0.75 eV, which makes the least direct gap 1.51 eV, as in HSE06. That is also its band gap, to within 0.02 eV.", "The transition across r²SCAN+U's least direct gap is forbidden or nearly so: its Kane energy 2|p|²/m is under 0.01 eV. No transition at that point up to 3.0 eV higher has a mean Kane energy of 1 eV.", "Some polarisation reaches 1 per μm at 1.63 eV, and at 1.78 eV all of them do, a spread of 0.15 eV. By axis, it is first reached at 1.78 eV across c and 1.63 eV along c.", "Up to 9 eV, the mean ε₂, smoothed, has peaks of 5.7 at 2.3 eV and 7.7 at 5.6 eV.", "Light of 589 nm lies above the direct gap, so the index there is the real part of a complex one, which we haven't tested and which can change fast with the wavelength. The mean index doesn't rise from 656 nm to 486, where it is 2.72 and 1.99, so it has no Abbe number.", "Sunlight (AM1.5G) offers 29.4 mA/cm² above the band gap of 1.49 eV, of which a film 500 nm thick on a mirror, with no reflection at its front, absorbs 20.8. With only the radiative loss of a perfect absorber with that gap, a film's efficiency would be 22.6%.", "The order of its spins splits polarisations that the given structure makes alike, so the spread of the onsets is unsure, and the birefringence may owe something to that order."]}, "run_times": {"this_property": ["HSE06 single point with band energies (24 atoms, 30 k-points, bands at 5 k-points, spin-polarised): 6.2 min on 16 vCPUs (Intel Xeon).", "r²SCAN+U single point with independent-particle optics, 2 runs (24 atoms, 384 k-points, spin-polarised): 5.7 min (1 k-point for the optics, 70 empty bands) and 50 min (104 empty bands) on 16 vCPUs (Intel Xeon).", "Together these used 17 vCPU-hours."]}}